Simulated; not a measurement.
{"formula": "Sb2TeS2", "space_group": "R3m", "property": "Pockels effect", "method": {"name": "r²SCAN perturbation theory for χ⁽²⁾, the Raman tensors and the Born charges, and r²SCAN+rVV10 finite displacements for the vibrations at Γ, in a clamped cell at 0 K and at low optical frequency", "program": "The DFT code, with our own scripts for combining those by Veithen, Gonze and Ghosez's formula", "known_error": "In our tests on three crystals whose gaps in r²SCAN are under 1.5 eV, CdSe's r was 0.9 times the measured one, GaAs's 1.4 times, and CuCl's had the wrong sign."}, "notes": ["r is in Voigt's notation, with x along a and z along c. Symmetry gives the entries that aren't listed, and all change sign in the inverted crystal.", "Each largest value is over all polarisations of the light and directions of the field. The field's sense, which isn't given, is the one that makes r positive, and its parts' signs follow that.", "A field E changes the refractive index n by −n³rE/2.", "If spin–orbit coupling, which this response leaves out, makes the real gap narrower than r²SCAN's is without it, the electrons' response is probably larger, and if it closes or inverts the gap these values don't hold.", "The remaining notes are on the crystal's structure and ground state.", "Without spin–orbit coupling, a narrow gap in r²SCAN+rVV10 of a compound of Sb, Te, Hg or Tl can be too wide as well as too narrow.", "With spin–orbit coupling a gap in r²SCAN+rVV10 is usually too narrow, so it needn't be nearer the real one than the gap without."], "structure": {"cell": {"a": 4.026, "c": 28.719}, "sites": [["Sb", "3a", 0, 0, 0], ["Sb", "3a", 0, 0, 0.2121], ["Te", "3a", 0, 0, 0.3958], ["S", "3a", 0, 0, 0.6048], ["S", "3a", 0, 0, 0.8312]], "relaxed_in": "r²SCAN+rVV10", "starting_structure": "a calculated one from the Alexandria database"}, "values": {"largest_r_pm_per_V": 25.0, "largest_n3r_pm_per_V": 2207, "largest_n3r_over_the_permittivity_along_the_field_pm_per_V": 27.4, "of_the_largest_r": {"light_polarised": "at θ = 51° from z and φ = −30° from x", "field": "at θ = 79° from z and φ = −30° from x", "electrons_part_pm_per_V": 7.06, "ions_part_pm_per_V": 17.9, "clamped_permittivity_along_the_field": 307.0, "vibrations_that_give_most": [{"frequency_cm-1": 35, "part_pm_per_V": 18.4, "kinetic_energy": "78% on Sb and 20% on Te"}, {"frequency_cm-1": 77, "part_pm_per_V": -3.92, "kinetic_energy": "61% on S and 37% on Sb"}, {"frequency_cm-1": 135, "part_pm_per_V": 3.07, "kinetic_energy": "49% on Te, 28% on Sb and 23% on S"}]}, "of_the_largest_n3r": {"light_polarised": "at θ = 67° from z and φ = −30° from x", "field": "at θ = 83° from z and φ = −30° from x", "refractive_index": 4.63, "r_pm_per_V": 22.2, "electrons_part_pm_per_V": 7.26, "ions_part_pm_per_V": 15.0, "vibrations_that_give_most": [{"frequency_cm-1": 35, "part_pm_per_V": 18.2, "kinetic_energy": "78% on Sb and 20% on Te"}, {"frequency_cm-1": 77, "part_pm_per_V": -6.11, "kinetic_energy": "61% on S and 37% on Sb"}]}, "of_the_largest_n3r_over_the_permittivity": {"light_polarised": "at θ = 46° from z and φ = −30° from x", "field": "at θ = 6° from z and φ = −30° from x", "refractive_index": 4.111, "r_pm_per_V": 7.77, "electrons_part_pm_per_V": 3.0, "ions_part_pm_per_V": 4.76, "clamped_permittivity_along_the_field": 19.7, "vibrations_that_give_most": [{"frequency_cm-1": 85, "part_pm_per_V": 1.98, "kinetic_energy": "57% on Sb, 27% on Te and 16% on S"}, {"frequency_cm-1": 35, "part_pm_per_V": 1.78, "kinetic_energy": "78% on Sb and 20% on Te"}]}, "r_pm_per_V": {"r51": -19.0, "r22": -9.9, "r33": -9.85, "r13": -1.27}, "electrons_parts_pm_per_V": {"r51": -3.67, "r22": -5.22, "r33": -2.91, "r13": -1.9}, "ions_parts_pm_per_V": {"r51": -15.3, "r22": -4.68, "r33": -6.94, "r13": 0.62}, "refractive_indices_for_light_polarised": {"across c": 4.952, "along c": 3.561}}, "ground_state": {"method": "r²SCAN+rVV10", "program": "dft", "energy_above_hull_meV_per_atom": 44, "magnetic_order": "none"}, "notes_on_the_results": {"notes": ["The electrons' response keeps r²SCAN's own gap, which is about 0.9 eV on its k-mesh, though a mesh can miss the band edges. The cell is clamped, as above its acoustic resonances, so the part that a piezoelectric strain adds is left out.", "An error of 0.06 eV/Å² in the force constants could change the r in the largest n³r by up to about 2.46 pm/V."]}, "run_times": {"this_property": ["r²SCAN DFPT Raman tensors and χ⁽²⁾ with their ground state (5 atoms, 6×6×6 k-mesh, 19×19×19 k-mesh for the density and further k-points of its own for the field's response): 6.2 min on 16 vCPUs (AMD EPYC).", "r²SCAN+rVV10 finite-difference Γ-point phonons with their ground state, 2 runs (5 atoms): 26 s (200 k-points) and 56 s (722 k-points) on 16 vCPUs (AMD EPYC).", "r²SCAN DFPT permittivity and Born charges with their ground state (5 atoms, 200 k-points, 1,350-point k-mesh for the density and further k-points of its own for the field's response): 66 s on 16 vCPUs (AMD EPYC).", "Together these used 2.3 vCPU-hours."]}}